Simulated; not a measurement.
{"series": "The ions of MCpBr3, in the gas", "what_changes": "the central atom, M", "about": "These values are gathered from the members' own records, and the series may have further members that aren't given here. A pair of members is compared in the methods that have both. The methods disagree on it if two put it in opposite orders, each by more than any stated margin, and it's otherwise too close to tell if one is within that margin. Signs are counted likewise. A percentage is null where the mean size is within the margin. Agreement between methods doesn't show that they're right.", "quantities": [{"quantity": "the vertical ionisation energy, in eV", "methods_and_checks": ["Single points in PySCF, in a triple-zeta basis with diffuse functions (quadruple zeta for CCSD(T)), on ωB97X-D3(BJ) structures, with a shared spin–orbit shift and, unless the value is vertical, zero-point energy. A member may never have been made. The check that follows covers only the members that are marked as within it. On 24 measured vertical ionisation energies of transition metals' compounds (d⁰ and d¹⁰ halides and oxides, metallocenes and two carbonyls), ωB97M-V is off by a mean of 0.22 eV (2.3%), which passes the limit of 5% that was set beforehand, as do its trends."], "members": [{"member": "TiCpBr3", "ωB97M-V": 9.41, "PBE0-D3(BJ)": 9.08, "r²SCAN-D4": 8.91, "B2GP-PLYP-D3(BJ)": 9.2}, {"member": "ZrCpBr3", "ωB97M-V": 9.6, "PBE0-D3(BJ)": 9.24, "r²SCAN-D4": 9.04, "B2GP-PLYP-D3(BJ)": 9.48}, {"member": "HfCpBr3", "ωB97M-V": 9.6, "PBE0-D3(BJ)": 9.23, "r²SCAN-D4": 9.03, "B2GP-PLYP-D3(BJ)": 9.49}], "agreement": {"margin": 0.05, "all methods": {"on_each_member's_sign": {"agree": 3, "disagree": 0}, "on_each_pair's_order": {"agree": 2, "disagree": 0, "too_close_to_tell": 1}}, "PBE0-D3(BJ) against ωB97M-V": {"on_each_member's_sign": {"agree": 3, "disagree": 0}, "on_each_pair's_order": {"agree": 2, "disagree": 0, "too_close_to_tell": 1}, "mean_difference": -0.353, "mean_absolute_difference_as_percent_of_the_mean_size": 3.7, "mean_absolute_difference_in_changes_between_members_as_percent_of_their_mean_size": 21.1}, "r²SCAN-D4 against ωB97M-V": {"on_each_member's_sign": {"agree": 3, "disagree": 0}, "on_each_pair's_order": {"agree": 2, "disagree": 0, "too_close_to_tell": 1}, "mean_difference": -0.543, "mean_absolute_difference_as_percent_of_the_mean_size": 5.7, "mean_absolute_difference_in_changes_between_members_as_percent_of_their_mean_size": 36.8}, "B2GP-PLYP-D3(BJ) against ωB97M-V": {"on_each_member's_sign": {"agree": 3, "disagree": 0}, "on_each_pair's_order": {"agree": 2, "disagree": 0, "too_close_to_tell": 1}, "mean_difference": -0.147, "mean_absolute_difference_as_percent_of_the_mean_size": 1.5, "mean_absolute_difference_in_changes_between_members_as_percent_of_their_mean_size": 52.6}}}, {"quantity": "the adiabatic ionisation energy, in eV", "methods_and_checks": ["Single points in PySCF, in a triple-zeta basis with diffuse functions (quadruple zeta for CCSD(T)), on ωB97X-D3(BJ) structures, with a shared spin–orbit shift and, unless the value is vertical, zero-point energy. A member may never have been made. Each ion has the lowest form that any start reached. Other isomers weren't searched for, and may lie lower. The check that follows covers only the members that are marked as within it. On 23 measured adiabatic ionisation energies of transition metals' compounds (small oxides, carbonyls, Cp compounds and three monofluorides), ωB97M-V is off by a mean of 0.22 eV (2.9%), which passes the limit of 5% that was set beforehand, as do its trends."], "members": [{"member": "TiCpBr3", "note": "In r²SCAN-D4 the adiabatic ionisation energy is above the vertical one, by up to 0.21 eV in electronic energy, which a method's own lowest structures and states couldn't give. These are single points on ωB97X-D3(BJ)'s, so at least one of the two values is poor there.", "ωB97M-V": 9.24, "PBE0-D3(BJ)": 9.11, "r²SCAN-D4": 9.14, "B2GP-PLYP-D3(BJ)": 9.24}, {"member": "ZrCpBr3", "ωB97M-V": 9.23, "PBE0-D3(BJ)": 9.02, "r²SCAN-D4": 8.88, "B2GP-PLYP-D3(BJ)": 9.17}, {"member": "HfCpBr3", "ωB97M-V": 9.23, "PBE0-D3(BJ)": 9.02, "r²SCAN-D4": 8.88, "B2GP-PLYP-D3(BJ)": 9.18}], "agreement": {"margin": 0.05, "all methods": {"on_each_member's_sign": {"agree": 3, "disagree": 0}, "on_each_pair's_order": {"agree": 0, "disagree": 0, "too_close_to_tell": 3}}, "PBE0-D3(BJ) against ωB97M-V": {"on_each_member's_sign": {"agree": 3, "disagree": 0}, "on_each_pair's_order": {"agree": 0, "disagree": 0, "too_close_to_tell": 3}, "mean_difference": -0.183, "mean_absolute_difference_as_percent_of_the_mean_size": 2.0, "mean_absolute_difference_in_changes_between_members_as_percent_of_their_mean_size": null}, "r²SCAN-D4 against ωB97M-V": {"on_each_member's_sign": {"agree": 3, "disagree": 0}, "on_each_pair's_order": {"agree": 0, "disagree": 0, "too_close_to_tell": 3}, "mean_difference": -0.267, "mean_absolute_difference_as_percent_of_the_mean_size": 2.9, "mean_absolute_difference_in_changes_between_members_as_percent_of_their_mean_size": null}, "B2GP-PLYP-D3(BJ) against ωB97M-V": {"on_each_member's_sign": {"agree": 3, "disagree": 0}, "on_each_pair's_order": {"agree": 0, "disagree": 0, "too_close_to_tell": 3}, "mean_difference": -0.0367, "mean_absolute_difference_as_percent_of_the_mean_size": 0.4, "mean_absolute_difference_in_changes_between_members_as_percent_of_their_mean_size": null}}}, {"quantity": "the adiabatic electron affinity, in eV", "methods_and_checks": ["Single points in PySCF, in a triple-zeta basis with diffuse functions (quadruple zeta for CCSD(T)), on ωB97X-D3(BJ) structures, with a shared spin–orbit shift and, unless the value is vertical, zero-point energy. A member may never have been made. Each ion has the lowest form that any start reached. Other isomers weren't searched for, and may lie lower. The check that follows covers only the members that are marked as within it. On 36 measured adiabatic electron affinities of transition metals' compounds (mostly oxides and carbonyls, with only two halides), ωB97M-V is off by a mean of 0.20 eV (9.8%), which passes the limit of 12% that was set beforehand, as do its trends."], "members": [{"member": "TiCpBr3", "ωB97M-V": 2.64, "PBE0-D3(BJ)": 2.35, "r²SCAN-D4": 2.09, "B2GP-PLYP-D3(BJ)": 1.99}, {"member": "ZrCpBr3", "ωB97M-V": 1.44, "PBE0-D3(BJ)": 1.35, "r²SCAN-D4": 1.32, "B2GP-PLYP-D3(BJ)": 1.22}, {"member": "HfCpBr3", "ωB97M-V": 0.99, "PBE0-D3(BJ)": 0.95, "r²SCAN-D4": 0.94, "B2GP-PLYP-D3(BJ)": 0.84}], "agreement": {"margin": 0.05, "all methods": {"on_each_member's_sign": {"agree": 3, "disagree": 0}, "on_each_pair's_order": {"agree": 3, "disagree": 0}}, "PBE0-D3(BJ) against ωB97M-V": {"on_each_member's_sign": {"agree": 3, "disagree": 0}, "on_each_pair's_order": {"agree": 3, "disagree": 0}, "mean_difference": -0.14, "mean_absolute_difference_as_percent_of_the_mean_size": 8.3, "mean_absolute_difference_in_changes_between_members_as_percent_of_their_mean_size": 15.2}, "r²SCAN-D4 against ωB97M-V": {"on_each_member's_sign": {"agree": 3, "disagree": 0}, "on_each_pair's_order": {"agree": 3, "disagree": 0}, "mean_difference": -0.24, "mean_absolute_difference_as_percent_of_the_mean_size": 14.2, "mean_absolute_difference_in_changes_between_members_as_percent_of_their_mean_size": 30.3}, "B2GP-PLYP-D3(BJ) against ωB97M-V": {"on_each_member's_sign": {"agree": 3, "disagree": 0}, "on_each_pair's_order": {"agree": 3, "disagree": 0}, "mean_difference": -0.34, "mean_absolute_difference_as_percent_of_the_mean_size": 20.1, "mean_absolute_difference_in_changes_between_members_as_percent_of_their_mean_size": 30.3}}}, {"quantity": "the peak of the total cross section for ionisation by electrons, in Å²", "methods_and_checks": ["The binary-encounter-Bethe (BEB) model, on PySCF's Hartree–Fock orbitals with its threshold moved to DFT's ionisation energy, or on G₀W₀'s levels from ωB97X-D3(BJ). Both have core potentials beyond Ne. On 1 measured peak cross section of a transition metal's compound, BEB on Hartree–Fock's levels is off by 0.30 Å² (2.0%), but that is too few to judge."], "members": [{"member": "TiCpBr3", "BEB on Hartree–Fock's levels": 24.7, "BEB on G₀W₀'s levels": 28.1}, {"member": "ZrCpBr3", "BEB on Hartree–Fock's levels": 25.3, "BEB on G₀W₀'s levels": 28.8}, {"member": "HfCpBr3", "BEB on Hartree–Fock's levels": 25.2, "BEB on G₀W₀'s levels": 28.6}], "agreement": {"BEB on G₀W₀'s levels against BEB on Hartree–Fock's levels": {"on_each_member's_sign": {"agree": 3, "disagree": 0}, "on_each_pair's_order": {"agree": 3, "disagree": 0}, "mean_difference": 3.43, "mean_absolute_difference_as_percent_of_the_mean_size": 13.7, "mean_absolute_difference_in_changes_between_members_as_percent_of_their_mean_size": 16.7}}}, {"quantity": "the mean static electronic polarisability, in Å³", "methods_and_checks": ["ωB97M-V without its VV10 term, in PySCF, with all electrons in x2c-TZVPPall and diffuse functions. The polarisability is the electronic part alone, from the dipole in small static fields. The check that follows covers only the members that are marked as within it. On 16 measured polarisabilities (of hydrides, halides, three metallocenes and OsO4), ωB97M-V is off by a mean of 0.31 Å³ (3.6%), which passes the limit of 6% that was set beforehand, as do its trends."], "members": [{"member": "TiCpBr3", "ωB97M-V": 22.8}, {"member": "ZrCpBr3", "ωB97M-V": 23.1}, {"member": "HfCpBr3", "ωB97M-V": 22.6}]}]}